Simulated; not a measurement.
{"formula": "Ba3Sr2CaTe6", "space_group": "C2/m", "property": "refractive index and optical absorption", "method": {"name": "r²SCAN+rVV10 by independent particles, moved to HSE06's gap, without excitons, local fields, phonons or spin–orbit coupling", "program": "dft", "known_error": "In our tests on 54 crystals with direct gaps over 1.2 eV, it missed the refractive index measured below the gap by 3% on average, while Abbe numbers were about a quarter too high, and absorption near the edge was often only half the measured."}, "notes": ["If p, d or f levels of Te form a band edge, spin–orbit coupling mixes them, which can brighten a weak or forbidden transition, though not one that parity forbids.", "The onsets share the error of HSE06's gap. In our tests on 150 semiconductors to which it gave 1 to 4 eV, HSE06 missed the measured gap by 0.3 eV on average, and was up to about 1 eV too narrow in ionic ones.", "Coordinates of k are in the reciprocal axes of the conventional cell.", "The remaining notes are on the crystal's structure and ground state.", "The gap in r²SCAN+rVV10 is typically 20 to 30% too narrow, by our tests.", "With spin–orbit coupling a gap in r²SCAN+rVV10 is usually too narrow, so it needn't be nearer the real one than the gap without."], "caution": "Some of these results are doubtful; see the notes after them.", "values": {"refractive_index_at_long_wavelengths": 2.36, "electronic_permittivity": 5.55, "refractive_index_at_589_nm": 2.55, "refractive_index_at_589_nm_by_polarisation": {"along b": 2.55, "at 49° from a": 2.55, "at 36° from c": 2.56}, "birefringence_at_long_wavelengths": 0.009, "birefringence_at_589_nm": 0.016, "abbe_number": null, "onset_of_direct_absorption_at_1_per_μm_eV": 2.88, "onset_above_band_gap_eV": 0.61, "onset_of_direct_absorption_at_10_per_μm_eV": 3.02, "direct_absorption_at_589_nm_per_μm": 0, "efficiency_of_an_ideal_solar_cell_0.5_μm_thick_by_direct_absorption_percent": 4.8}, "structure": {"cell": {"a": 20.933, "b": 4.799, "c": 9.611, "beta": 103.37}, "sites": [["Ba", "2a", 0, 0, 0], ["Ba", "4i", 0.3326, 0, 0.6656], ["Sr", "4i", 0.3344, 0, 0.1681], ["Ca", "2c", 0, 0, 0.5], ["Te", "4i", 0.1603, 0, 0.5886], ["Te", "4i", 0.1697, 0, 0.0762], ["Te", "4i", 0.4979, 0, 0.266]], "relaxed_in": "r²SCAN+rVV10", "starting_structure": "a calculated one from the Alexandria database"}, "ground_state": {"method": "r²SCAN+rVV10", "program": "dft", "energy_above_hull_meV_per_atom": 17, "magnetic_order": "none"}, "notes_on_the_results": {"notes": ["Every transition is moved up by 0.39 eV, which makes the least direct gap 2.43 eV, as in HSE06. The band gap in HSE06 is 2.27 eV, and without phonons nothing is absorbed between the two.", "The transition across r²SCAN+rVV10's least direct gap, at a point near k = (0.44, 0, 0), is forbidden or nearly so: its Kane energy 2|p|²/m is under 0.01 eV. The first transition at that point whose mean Kane energy is 1 eV or more lies 0.50 eV higher.", "Direct absorption that is under 1 per μm, but can still matter in a thick piece, begins at the least direct gap of 2.43 eV.", "The polarisations' onsets lie close together: their spread, from where one reaches 1 per μm to where all do, is 0.03 eV.", "Up to 9 eV, the mean ε₂, smoothed, has a peak of 9.1 at 5.8 eV.", "The mean index rises by 0.2056 from 656 to 486 nm, for an Abbe number of 7.6, which doesn't count, since the crystal absorbs at or near those wavelengths.", "Sunlight (AM1.5G) offers 9.5 mA/cm² above the band gap of 2.27 eV, of which a film 500 nm thick on a mirror, with no reflection at its front, absorbs 2.7 by direct transitions. With only the radiative loss of a perfect absorber with that gap, a film's efficiency would be 4.8%.", "Spin–orbit coupling, which is left out, narrows the least direct gap by 0.27 eV, and may move the onsets by as much."]}, "run_times": {"this_property": ["HSE06 single point with band energies (12 atoms, 30 k-points, bands at 4 k-points): 41 s on 32 vCPUs (AMD EPYC).", "r²SCAN+rVV10 single point with independent-particle optics, 2 runs (12 atoms, 36 k-points): 52 s (1 k-point for the optics, 56 empty bands) and 21 min (109 empty bands) on 4 vCPUs (AMD EPYC).", "Together these used 1.8 vCPU-hours."]}}